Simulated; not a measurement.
{"formula": "LaZnPO", "space_group": "P4/nmm", "property": "orbital make-up of the electronic states", "method": {"name": "r²SCAN, with Löwdin's projections of the states", "program": "our DFT code", "known_error": "In our tests on 61 crystals, our DFT code and VASP agreed within 0.05 eV on a centre and 1 point on a share nine times in ten, but another choice of orbitals often changes a share by 10 to 60% of itself, and typically moves a centre by 0.1 eV, or by 0.3 for an early metal's d and 0.7 for a metal's p."}, "notes": ["Our DFT code projects the states on free atoms' orbitals, made orthogonal by Löwdin's method, and our own script averages over energy, so counts and shares are approximate.", "A shell's centre is the mean energy of the middle 80% of its filled states, over all its element's atoms, and its marks are the means around their 10% and 90% points. Its count includes its share of the bonds, so a formally empty shell has one too.", "What a shell has below the lowest energy that is counted, as in the 2s bands of N, O and F, is left out, so its count can be short.", "In our tests against measurement (in arXiv:1505.05245 and arXiv:2007.11150), r²SCAN put the d states of Zn and Cd 1.6 to 3.2 eV too high.", "Energies are from the valence-band top, and states are counted down to −12 eV, or −17 for Zn 3d. A shell may have gaps between its marks, so its centre is a mean and needn't be a level. Weight in a distant band can pull a mark far out, and the centre too.", "The shares of the highest filled and the lowest empty state are means over any states that are degenerate with them. Those within 0.3 eV can differ, since a flatter band nearby can outweigh that state.", "The d shell of La is wide enough to take in part of the neighbours' states, so its weight in the filled states can be too high.", "The f shell of La is empty in the free atom, so its count is mixed in from other states, and its weight in the filled states depends much on the projection.", "r²SCAN puts the empty f levels of La too low, so their share of the lowest empty states can be too high."], "caution": "Some of these results are doubtful; see the notes after them.", "values": {"filled_shells": {"La 5d": {"electrons_per_atom": 1.4, "centre_eV": -3.81, "lower_mark_eV": -6.6, "upper_mark_eV": -2.0}, "La 4f": {"electrons_per_atom": 0.2, "centre_eV": -2.82, "lower_mark_eV": -4.1, "upper_mark_eV": -1.1}, "Zn 3d": {"electrons_per_atom": 10.0, "centre_eV": -7.24, "lower_mark_eV": -7.6, "upper_mark_eV": -6.8}, "P 3p": {"electrons_per_atom": 4.5, "centre_eV": -2.48, "lower_mark_eV": -5.5, "upper_mark_eV": -0.7}, "O 2p": {"electrons_per_atom": 4.7, "centre_eV": -3.46, "lower_mark_eV": -4.2, "upper_mark_eV": -2.4}}, "shares_within_0.3_eV_of_the_valence_band_top_percent": {"P 3p": 83, "Zn 3d": 5, "O 2p": 4, "La 5d": 4, "La 4f": 2, "the rest": 3}, "shares_within_0.3_eV_of_the_conduction_band_bottom_percent": {"La 5d": 17, "La 4f": 9, "P 3p": 2, "Zn 3d": 1, "O 2p": 1, "the rest": 69}, "shares_of_the_highest_filled_state_percent": {"P 3p": 83, "O 2p": 5, "Zn 3d": 5, "La 5d": 3, "La 4f": 1, "the rest": 2}, "shares_of_the_lowest_empty_state_percent": {"La 5d": 20, "La 4f": 8, "Zn 3d": 1, "the rest": 71}}, "structure": {"origin_choice": 2, "cell": {"a": 4.028, "c": 8.942}, "sites": [["La", "2c", 0.25, 0.25, 0.3608], ["Zn", "2a", 0.75, 0.25, 0], ["P", "2c", 0.25, 0.25, 0.8388], ["O", "2b", 0.75, 0.25, 0.5]], "relaxed_in": "r²SCAN", "starting_structure": "a calculated one from the Materials Project"}, "ground_state": {"method": "r²SCAN", "program": "our DFT code", "energy_above_hull_meV_per_atom": 0, "magnetic_order": "none"}, "notes_on_the_results": {"notes": ["The rest of the states lies in shells that aren't named, such as most elements' outer s, or in no orbital, as between the atoms. At the conduction-band bottom it is so large that the named shells are a poor description. Most metals' empty p shells aren't projected on, so their neighbours' counts and shares take in part of that weight.", "The remaining notes are on the crystal's structure and ground state.", "At its size, the gap in r²SCAN is typically 20 to 40% too narrow, by our tests, and can be under half the real one."]}, "run_times": {"this_property": ["Our DFT code, r²SCAN single point with density of states (8 atoms, 196 k-points, 1,372-point k-mesh for the density of states): 5 s on 16 vCPUs (AMD EPYC)."]}}